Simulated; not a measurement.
{"formula": "BaV2O4(SeO3)2·H2O", "space_group": "P2_1/c", "property": "relaxed structure and formation energy", "method": {"name": "r²SCAN", "program": "dft", "known_error": "On oxides and halides in our tests, it missed measured formation enthalpies by 0.07 eV per atom and volumes by 1% on average. Its competing phases and elements may have used any of our builds. Put on one zero, their energies agreed within 0.13 meV per atom in nine of ten, but about one magnetic run in fifty ended in another state."}, "notes": ["The hull is built from a list of measured and predicted phases of these elements, in the same method. Most of those were relaxed by a learned potential and then loosely by DFT, which in a few left the potential's cell as it was.", "In our tests the cohesive energies of 22 transition metals missed by 0.4 eV per atom on average, and a compound carries its elements' errors in proportion.", "A label such as V1 counts that element's sites, in the structure's order.", "Our list of phases has no other structure of this formula, so none was compared.", "The gap in r²SCAN is typically 20 to 30% too narrow, by our tests."], "values": {"formation_energy_eV_per_atom": -1.854, "energy_above_hull_meV_per_atom": 0, "cohesive_energy_eV_per_atom": 4.76, "band_gap_eV": 1.68, "gap_is_direct": false, "least_direct_gap_eV": 1.73, "density_g_per_cm3": 3.82, "volume_Å3_per_atom": 13.89, "magnetic_order": "none", "dimensions_of_bonding": 3, "is_polar": false, "nearest_neighbours_Å": {"H–O": 0.97, "V–O": 1.6, "Se–O": 1.66, "Ba–O": 2.73}, "neighbours": {"Ba": "9 O at 2.73 to 3.08 Å [1 more O at 3.47 Å]", "V1": "6 O at 1.61 to 2.29 Å [VO₆ octahedron, uneven bonds, angles 75 to 104°]", "V2": "5 O at 1.60 to 1.95 Å [VO₅ square pyramid]", "H1": "1 O at 0.97 Å, facing 1 O at 1.96 Å (O–H···O 170°)", "H2": "1 O at 0.97 Å, facing 1 O at 2.06 Å (O–H···O 159°)", "Se1 and Se2": "3 O at 1.66 to 1.76 Å [SeO₃ trigonal pyramid]", "O1, O7 and O8": "1 Se at 1.73 to 1.76 Å, 1 V at 1.94 to 1.95 Å (Se–O–V 118 to 128°) and 1 Ba at 2.79 to 3.08 Å", "O2 and O11": "2 V at 1.75 to 1.86 Å (145 to 166° apart)", "O3": "1 Se at 1.73 Å, 1 V at 2.09 Å (Se–O–V 116°) and 2 Ba at 2.94 and 3.08 Å", "O4": "1 Se at 1.67 Å, 1 V at 2.29 Å (Se–O–V 123°) and 1 Ba at 2.75 Å", "O5 and O10": "1 V at 1.60 to 1.61 Å", "O6": "1 Se at 1.66 Å and 2 Ba at 2.76 and 2.84 Å", "O9": "2 H at 0.97 Å (107° apart) and 1 Ba at 2.73 Å"}, "shortest_distances_of_other_pairs_Å": {"V–V": 3.45}, "lowest_mixture_of_other_formulas": [{"formula": "BaV2O5(SeO3)", "space_group": "Pnma", "share_of_atoms": 0.444, "formation_energy_eV_per_atom": -2.325, "structure_is_from": "the Materials Project"}, {"formula": "V2O3(SeO3)2", "space_group": "P2_1/c", "share_of_atoms": 0.241, "formation_energy_eV_per_atom": -1.676, "structure_is_from": "the Materials Project"}, {"formula": "H2O", "space_group": "Cmc2_1", "share_of_atoms": 0.167, "formation_energy_eV_per_atom": -1.045, "structure_is_from": "the Materials Project"}, {"formula": "BaSe2O5", "space_group": "P2_1/c", "share_of_atoms": 0.148, "formation_energy_eV_per_atom": -1.591, "structure_is_from": "the Materials Project"}], "energy_above_that_mixture_meV_per_atom": -8}, "structure": {"cell": {"a": 10.981, "b": 5.071, "c": 17.965, "beta": 91.75}, "sites": [["Ba", "4e", 0.1698, 0.2144, 0.4533], ["V", "4e", 0.0475, 0.2313, 0.1928], ["V", "4e", 0.4566, 0.2345, 0.8142], ["H", "4e", 0.4012, 0.1455, 0.0745], ["H", "4e", 0.4113, 0.0496, 0.5689], ["Se", "4e", 0.1563, 0.7609, 0.6081], ["Se", "4e", 0.2706, 0.7495, 0.8067], ["O", "4e", 0.0327, 0.5453, 0.6187], ["O", "4e", 0.0286, 0.5568, 0.2385], ["O", "4e", 0.0722, 0.0463, 0.5965], ["O", "4e", 0.1454, 0.6978, 0.8547], ["O", "4e", 0.1891, 0.1795, 0.2132], ["O", "4e", 0.1868, 0.7055, 0.5195], ["O", "4e", 0.3173, 0.0429, 0.8497], ["O", "4e", 0.365, 0.5289, 0.8543], ["O", "4e", 0.3663, 0.2005, 0.5499], ["O", "4e", 0.4423, 0.6934, 0.6209], ["O", "4e", 0.4791, 0.517, 0.2494]], "relaxed_in": "r²SCAN", "before_relaxation": {"source": "a calculated one from the Materials Project", "space_group": "P2_1/c", "cell": {"a": 11.084, "b": 5.139, "c": 18.271, "beta": 91.37}, "sites": [["Ba", "4e", 0.1731, 0.2141, 0.4555], ["V", "4e", 0.0477, 0.2356, 0.1917], ["V", "4e", 0.456, 0.2329, 0.8133], ["H", "4e", 0.4041, 0.1528, 0.0709], ["H", "4e", 0.4341, 0.0532, 0.5562], ["Se", "4e", 0.1574, 0.7548, 0.6088], ["Se", "4e", 0.2685, 0.7437, 0.8077], ["O", "4e", 0.0312, 0.5428, 0.6171], ["O", "4e", 0.0316, 0.5545, 0.2396], ["O", "4e", 0.0756, 0.0459, 0.5967], ["O", "4e", 0.1422, 0.6916, 0.856], ["O", "4e", 0.191, 0.1731, 0.2114], ["O", "4e", 0.1919, 0.7015, 0.5205], ["O", "4e", 0.3166, 0.0358, 0.8504], ["O", "4e", 0.361, 0.5174, 0.8558], ["O", "4e", 0.3829, 0.1978, 0.5397], ["O", "4e", 0.4414, 0.6699, 0.6234], ["O", "4e", 0.4714, 0.5068, 0.2433]]}}, "notes_on_the_results": {"notes": ["DFT reaches this structure both by itself and after a learned potential has taken the relaxation's first steps. No distortion of lower symmetry was looked for, except any that an order of spins or orbitals brings, so the crystal may be unstable against one.", "Through its 9 O, Ba shares edges with 1 Ba, 2 V and 3 Se, and corners with 2 Ba, 2 V and 2 Se. Through its 6 O, V1 shares an edge with 1 Ba, and corners with 2 Ba, 2 V (V–O–V 145°) and 3 Se. Through its 5 O, V2 shares an edge with 1 Ba, and corners with 2 V (V–O–V 166°) and 2 Se. Through its 3 O, Se1 shares edges with 2 Ba, and corners with 1 Ba and 2 V. Through its 3 O, Se2 shares an edge with 1 Ba, and corners with 1 Ba and 3 V.", "The formation energy is relative to bcc Ba, bcc V, H₂ molecules, trigonal Se and O₂ molecules.", "The relaxed crystal is itself among the listed phases, one from the Materials Project, and the Materials Project or the COD lists a sample in its space group.", "No moments survive from a start with parallel spins.", "The band gap is indirect, from a point near k = (0, 0.43, 0) to the zone-boundary point k = (0.5, 0, 0). The least direct gap lies at the zone-boundary point k = (0.5, 0, 0). Here k is in the reciprocal axes of the conventional cell."]}, "run_times": {"relaxation_and_ground_state": ["The learned potential PET-OMat, first guess at the structure, which DFT may not use (72 atoms): 19 s on 4 vCPUs (Intel Xeon).", "r²SCAN single point, 3 runs (72 atoms): from 18 s to 25 s (both of those: 12 k-points, spin-polarised) on 16 vCPUs (AMD EPYC), summing to 67 s.", "r²SCAN relaxation, 2 runs (72 atoms, 14 steps): 99 s (8 k-points) and 1.7 min (12 k-points) on 16 vCPUs (Intel Xeon).", "r²SCAN single point with band energies, 3 runs (72 atoms, 12 k-points): from 15 s (bands at 9 k-points) to 73 s (bands at 46 k-points) on 16 vCPUs, summing to 2.0 min.", "Together these used 1.8 vCPU-hours."]}}